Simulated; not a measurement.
{"formula": "BaCrSeO6", "space_group": "C2", "property": "electric field gradients and quadrupole couplings", "method": {"name": "r²SCAN", "program": "dft", "known_error": "In our tests on 74 crystals, none a known magnet or with a U, 83 quadrupole couplings lay typically 10% from the measured ones, but small ones can be far off, and in four salts with nearly degenerate d orbitals Fe's Mössbauer splittings were mostly 1.6 to 3 times too large."}, "notes": ["The gradients are for atoms at rest. Vzz is the tensor's principal value of largest size. A coupling is the size of eQVzz/h, for the isotope's tabulated quadrupole moment Q (Stone, IAEA, INDC(NDS)-0833, 2021). A site's number counts its element's sites in the structure's order.", "The gradients are those of the magnetic state, whose order, uneven filling of the orbitals or slight distortion can give a site a gradient or an asymmetry that the structure's symmetry forbids. Where it makes a site's atoms differ, the largest is given. An NQR line leaves out the hyperfine field of that order, which would split it.", "The remaining notes are on the crystal's structure and ground state.", "r²SCAN can choose the wrong magnetic order, or give one to a crystal that really has none."], "caution": "The crystal's structure or ground state is in some doubt; see the notes after the results.", "values": {"sites": {"Ba": {"Vzz_1e21_V_per_m2": -15.9, "asymmetry": 0.13, "isotope": "137Ba", "quadrupole_coupling_size_MHz": 91.0, "highest_NQR_line_MHz": 45.6}, "Cr": {"Vzz_1e21_V_per_m2": -6.92, "asymmetry": 0.07, "isotope": "53Cr", "quadrupole_coupling_size_MHz": 25.1, "highest_NQR_line_MHz": 12.6}, "Se": {"Vzz_1e21_V_per_m2": 6.6, "asymmetry": 0.09}, "O1": {"Vzz_1e21_V_per_m2": 13.3, "asymmetry": 0.45, "Vzz_axis": "at 12° to its shortest bond (to Se)", "isotope": "17O", "quadrupole_coupling_size_MHz": 8.23, "highest_NQR_line_MHz": 2.38}, "O2": {"Vzz_1e21_V_per_m2": 13.8, "asymmetry": 0.43, "Vzz_axis": "towards a neighbouring Se", "isotope": "17O", "quadrupole_coupling_size_MHz": 8.55, "highest_NQR_line_MHz": 2.48}, "O3": {"Vzz_1e21_V_per_m2": 9.91, "asymmetry": 0.35, "Vzz_axis": "at 66° to its shortest bond (to Cr)", "isotope": "17O", "quadrupole_coupling_size_MHz": 6.13, "highest_NQR_line_MHz": 1.8}}}, "structure": {"cell": {"a": 5.05, "b": 8.49, "c": 5.776, "beta": 91.51}, "sites": [["Ba", "2a", 0, 0, 0], ["Cr", "2b", 0, 0.6727, 0.5], ["Se", "2b", 0, 0.3296, 0.5], ["O", "4c", 0.1106, 0.4887, 0.68], ["O", "4c", 0.183, 0.1935, 0.6797], ["O", "4c", 0.2078, 0.8007, 0.6839]], "relaxed_in": "r²SCAN", "starting_structure": "a calculated one from the Alexandria database"}, "ground_state": {"method": "r²SCAN", "program": "dft", "energy_above_hull_meV_per_atom": 149, "magnetic_order": "antiferromagnetic"}, "notes_on_the_results": {"notes": ["By Löwdin's projections, O1's p orbital along the axis of Vzz holds 1.42 electrons, and the two across it 1.76 each on average; O2's p orbital along the axis of Vzz holds 1.41 electrons, and the two across it 1.76 each on average; O3's p orbital along the axis of Vzz holds 1.46 electrons, and the two across it 1.70 each on average. These counts move charge from anions to cations, so they compare only between sites with like neighbours, and to about 0.03 electron. In our tests such counts followed large changes of a gradient, but not always those of about 10%.", "The remaining notes are on the crystal's structure and ground state.", "Without a U, the gap in r²SCAN of a compound with moments on an open d shell can be several times too narrow."]}, "run_times": {"this_property": ["r²SCAN single point with electric field gradients (18 atoms, 192 k-points, spin-polarised): 45 s on 16 vCPUs (AMD EPYC).", "r²SCAN single point (18 atoms, 192 k-points, spin-polarised): 54 s on 16 vCPUs (AMD EPYC).", "Together these used 26 vCPU-minutes."]}}